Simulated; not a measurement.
{"formula": "Nb5Se8", "space_group": "C2/m", "property": "band gap", "method": {"name": "HSE06, without phonons or spin–orbit coupling", "program": "dft", "known_error": "In our tests HSE06 left no gap in two magnets that are measured to have one of about 1 eV or more."}, "notes": ["The calculation keeps the crystal's symmetry, so it could miss a gap that needs orbitals or charges to order, or atoms to pair.", "Spin–orbit coupling, which is left out, can open a gap in a partly filled 4d or 5d shell.", "The remaining notes are on the crystal's structure and ground state.", "r²SCAN+rVV10 can give a metal moments that are too large, or that the real one lacks, and can choose the wrong order."], "caution": "The crystal's structure or ground state is in some doubt; see the notes after the results.", "structure": {"cell": {"a": 26.672, "b": 3.436, "c": 6.04, "beta": 102.4}, "sites": [["Nb", "2a", 0, 0, 0], ["Nb", "4i", 0.1287, 0, 0.1254], ["Nb", "4i", 0.3713, 0, 0.3601], ["Se", "4i", 0.0633, 0, 0.7319], ["Se", "4i", 0.1929, 0, 0.8613], ["Se", "4i", 0.3087, 0, 0.6409], ["Se", "4i", 0.4362, 0, 0.7545]], "relaxed_in": "r²SCAN+rVV10", "starting_structure": "a calculated one, made by putting other elements into a structure from the Materials Project or the Crystallography Open Database and relaxing it with the learned potential PET-OMat"}, "values": {"band_gap_eV": 0.0}, "ground_state": {"method": "r²SCAN+rVV10", "program": "dft", "energy_above_hull_meV_per_atom": 36, "band_gap_eV": 0.0, "magnetic_order": "antiferromagnetic"}, "notes_on_the_results": {"notes": ["The remaining notes are on the crystal's structure and ground state.", "The crystal lies 36 meV per atom above another structure of this formula, one built by analogy with a form of Nb₄VSe₈, in space group P6_3/mmc."]}, "run_times": {"this_property": ["HSE06 single point with band energies, 2 runs (26 atoms, 24 k-points, bands at 12 k-points, spin-polarised): 33 to 35 min each on 32 vCPUs (AMD EPYC).", "PBEsol+U single point, 6 runs (26 atoms, 9 k-points, spin-polarised): 11 to 25 s each on 4 vCPUs, summing to 1.8 min.", "PBEsol+U search for the lowest filling of the orbitals (26 atoms, 9 k-points, spin-polarised, light settings): 1.9 min on 16 vCPUs (AMD EPYC).", "Together these used 37 vCPU-hours."]}}